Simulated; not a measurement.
{"formula": "VPd2Au5", "space_group": "Pbam", "property": "band gap", "method": {"name": "HSE06, without phonons or spin–orbit coupling", "program": "dft", "known_error": "In our tests HSE06 closed several narrow gaps, of up to 0.3 eV, and an optical one of 0.75 eV. A zero can also be false where the real crystal has a lower symmetry."}, "notes": ["The remaining notes are on the crystal's structure and ground state.", "r²SCAN can give a metal moments that are too large, or that the real one lacks, and can choose the wrong order."], "structure": {"cell": {"a": 5.707, "b": 11.459, "c": 4.045}, "sites": [["V", "2a", 0, 0, 0], ["Pd", "4h", 0.2513, 0.1216, 0.5], ["Au", "2c", 0, 0.5, 0], ["Au", "4g", 0.0085, 0.2446, 0], ["Au", "4h", 0.2425, 0.8778, 0.5]], "relaxed_in": "r²SCAN", "starting_structure": "a calculated one from the Alexandria database"}, "values": {"band_gap_eV": 0.0}, "ground_state": {"method": "r²SCAN", "program": "dft", "energy_above_hull_meV_per_atom": 0, "band_gap_eV": 0.0, "band_gap_with_spin_orbit_eV": 0.0, "magnetic_order": "antiferromagnetic"}, "run_times": {"this_property": ["HSE06 single point with band energies (32 atoms, 16 k-points, bands at 11 k-points, spin-polarised): 1.9 min on 32 vCPUs (AMD EPYC).", "HSE06 single point (32 atoms, 16 k-points, spin-polarised): 67 s on 32 vCPUs (AMD EPYC).", "Together these used 96 vCPU-minutes."]}}